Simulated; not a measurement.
{"formula": "Ti5Ge3C", "space_group": "P6_3/mcm", "property": "phonon-limited electrical resistivity", "method": {"name": "Harmonic phonons and their coupling to the electrons by linear response in r²SCAN, without spin–orbit coupling, and then the Boltzmann equation, whose result our own script scales to the converged plasma energy", "program": "dft", "known_error": "In our tests it gave 0.35 to 1.6 times the measured resistivities of 37 compounds, and typically 0.85 times."}, "notes": ["The mesh of phonons stands for a supercell 15 Å wide. The electrons' smearing of 0.4 eV, with which the phonons were calculated, can hide a weak charge-density wave. For the sums over the Fermi surface, the phonons and their coupling were interpolated onto a much denser mesh.", "The resistivity that is given without an axis is the inverse of the conductivity's mean over directions, the mean free path is a mean too, and the plasma energy a root mean square.", "Spin fluctuations are left out, and if they are strong here they would add to the resistivity.", "In our tests on 20 superconductors, λ in r²SCAN was typically 1.5 times the value inferred from experiment."], "caution": "Some of these results are doubtful; see the notes after them.", "structure": {"cell": {"a": 7.535, "c": 5.273}, "sites": [["Ti", "4d", "1/3", "2/3", 0], ["Ti", "6g", 0.226, 0, 0.25], ["Ge", "6g", 0.5953, 0, 0.25], ["C", "2b", 0, 0, 0]], "relaxed_in": "r²SCAN", "starting_structure": "a guess, made by putting other elements into another crystal's structure, and relaxing or resizing it with learned potentials"}, "values": {"resistivity_300K_microohm_cm": 75, "resistivity_by_axis_300K_microohm_cm": {"a": 96, "c": 52}, "resistivity_rise_300K_percent_per_K": 0.39, "resistivity_77K_microohm_cm": 9.5, "resistivity_of_8nm_wire_along_best_of_three_axes_300K_microohm_cm": 63, "current_weighted_mean_free_path_300K_nm": 2.8, "drude_lifetime_300K_fs": 9.3, "electronic_thermal_conductivity_by_wiedemann_franz_300K_W_per_m_K": 9.8, "plasma_energy_eV": 2.7, "plasma_energy_by_axis_eV": {"a": 2.3, "c": 3.2}, "root_mean_square_fermi_speed_1e6_m_per_s": 0.26, "states_of_both_spins_at_fermi_level_per_eV_per_atom": 0.6, "electron_phonon_coupling_lambda": 0.47, "transport_electron_phonon_coupling": 0.48, "phonon_energy_below_which_half_of_the_transport_coupling_lies_meV": 21, "phonon_energy_below_which_half_of_the_resistivity_at_77K_lies_meV": 14}, "ground_state": {"method": "r²SCAN", "program": "dft", "energy_above_hull_meV_per_atom": 0, "magnetic_order": "none"}, "notes_on_the_results": {"notes": ["In μΩ cm, the resistivity is 1207 times the transport coupling, λ_tr, over the square of the plasma energy in eV, times 0.92 for how fully 300 K excites the phonons, and times 1.00 for the rest: the current favours the states that scatter least, and the bands change within kT of the Fermi level. The rise with temperature and the value at 77 K are by Ziman's formula, which at 77 K lay 10 to 80% above the full Boltzmann equation in our tests.", "The mean free path is so short that a real crystal's resistivity would begin to saturate, below the value given. The wire is a square one along c, the best of three directions at right angles, whose walls scatter every electron diffusely. Wires in other directions may differ: in our two tests on cubic metals, they gave up to 7% more in NiAl, and about twice as much in ReO₃.", "The mean free path isn't scaled to the converged plasma energy, and its convergence with the mesh for the Fermi surface wasn't checked. With an eighth of the points on the mesh for the Fermi surface, the resistivity comes out 2% lower, and changes by up to 2% along single directions, and the wire's differs by 1%. The full mesh's density of states is within 3% of the converged one. The phonons' own mesh wasn't refined. At q = (0, 0, 0.5) and q = (0.5, 0, 0.5) in the reciprocal axes of the cell that is given, where a distortion would double the primitive cell, the phonons are merely interpolated, so an instability there could be missed."]}, "run_times": {"this_property": ["r²SCAN single point (18 atoms, 45 k-points): 15 s on 4 vCPUs (Intel Xeon).", "r²SCAN single point (18 atoms, 490 k-points): 10 s on 16 vCPUs (Intel Xeon).", "r²SCAN relaxation (18 atoms, 175 k-points, 2 steps): 6 s on 16 vCPUs (Intel Xeon).", "r²SCAN DFPT electron–phonon coupling with its ground state, Boltzmann resistivity and Eliashberg equations (18 atoms, 96 k-points, 12-point q-mesh, 2,592-point fine k- and q-mesh): 19 min on 60 vCPUs (Intel Xeon).", "Together these used 20 vCPU-hours."]}}